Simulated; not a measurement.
{"fragment": "CH3C(C)OH", "formula": "C3H4O", "face": "Ru(0001)", "about": "Part of a network of reactions for the thermal atomic layer deposition of Ru on itself. The slab was cut from the crystal at rev-vdW-DF2's lattice (a = 2.711, c = 4.276 Å), and is 6.4 Å thick, with its lowest 50% of atoms held. In rev-vdW-DF2's tests of this slab with Cl, CO and an adatom, a finer k-mesh than the energies' moved an energy of adsorption by up to 0.01 eV (0.5%), a wider cell (where the site was the same) by 0.01 eV (0.6%), and more held layers by 0.07 eV (3.3%), where the percentages are of those energies' mean size.", "method": "Plane-wave PAW DFT. rev-vdW-DF2 made the structures and vibrations, from starts that learned potentials proposed, and r²SCAN+rVV10, optB88-vdW and RPBE are single points on those structures. optB88-vdW is close kin to rev-vdW-DF2, so their agreement shows little, and RPBE has no dispersion, so it binds large fragments too weakly. A star marks what is adsorbed. Each fragment is alone in its cell on a clean face, where a film that grows is crowded and rough. Energies are electronic, with no zero-point energy unless they say so. The slab is Ru64, with its lowest 32 atoms held, in a cell of 1.02 nm² by 25 Å, with a dipole correction. Its k-mesh is 2×2 shifted for structures and 3×3 shifted for energies, which are extrapolated from a Gaussian smearing of 0.2 eV. Each energy had a search for lower electronic states. rev-vdW-DF2's also tested for a magnet, and the other methods have spin only where it found one. Free molecules and solids were relaxed in rev-vdW-DF2 too, in cells and meshes of their own, and each method has one cutoff for them and the slab. Atoms count as bonded within 1.22 times the sum of their covalent radii plus 0.1 Å, and hollows of different stacking aren't told apart. Wavenumbers are with the slab held still, so by the reduced mass the stretch of a bond to one of its atoms is too low, by up to about half where that atom is much the lighter.", "search": "The learned potential PET-MAD relaxed 112 starts, which were made by docking it at random sites. It then tried 64 changes to the lowest. Another learned potential relaxed 144 more starts. DFT relaxed 4 of the proposed structures.", "known_errors": ["Against 9 binding energies of H, O and small molecules on Ru, Rh and Ir, derived from measurements, the mean absolute error was 0.33 eV (29% of the mean size) in rev-vdW-DF2, 0.49 (43%) in r²SCAN+rVV10, 0.33 (29%) in optB88-vdW and 0.29 (25%) in RPBE. In rev-vdW-DF2, all of them were too strong. RPBE's error is mostly that of NH₃ and two alkanes, which it binds too weakly or not at all. In rev-vdW-DF2, 7 differences between them of over 0.2 eV (0.61 on average) were 25% off, and 100% had the right sign. So rev-vdW-DF2 missed our pass mark (0.2 eV and 25%, with differences under 50% off and 85% right in sign). Trends between faces are barely tested. No measured case had a halogen, a precursor or a large ligand, or was on Mo or a compound.", "A random 75 early fragments were searched again, about three times as hard and from another seed. In rev-vdW-DF2 that found a state over 0.1 eV lower (3% of a mean formation energy) in 6 of them, by at most 0.8 eV. The larger ones among them had had about 50 to 65 starts on PET-MAD, where later ones have 112."], "formation_energy_eV": {"reaction": "3 CH4(g) + H2O(g) → CH3C(C)OH* + 5 H2(g)", "rev-vdW-DF2": 2.15, "r²SCAN+rVV10": 2.42, "optB88-vdW": 2.18, "RPBE": 3.4, "range": "1.25 eV, 49% of their mean size (0.27 eV without RPBE)", "signs": "agree"}, "in_rev-vdW-DF2": {"bonded": "C to 3 Ru", "bonds_to_the_slab_Å": {"C1–Ru(s)": [2.02, 2.03, 2.08]}, "own_bonds_Å": {"C1–C2": 1.4, "C2–C3": 1.49, "C3–H4": 1.1, "C3–H5": 1.1, "C3–H6": 1.1, "C2–O7": 1.34, "O7–H8": 0.99}, "bader_charge_e": -0.34, "bader_charges_e": {"C1": -0.52, "C2": 0.56, "C3": 0.04, "H4": 0.04, "H5": 0.03, "H6": 0.04, "O7": -1.07, "H8": 0.54}, "work_function_eV": {"clean": 5.3, "with_it": 4.87}, "d_band_centre_of_the_bonded_atoms_when_clean_eV": -1.46, "largest_move_of_a_slab_atom_Å": 0.11, "wavenumbers_cm-1": "42 72 98 172 225 273 380 458 507 610 647 887 985 993 1183 1287 1348 1390 1403 1459 2933 2999 3035 3293", "poses_and_their_eV_above_it_on_the_structures_mesh": [["C to 3 Ru", 0.0], ["C to 3 Ru; C to 1 Ru; O to 1 Ru", 0.13]], "structure_Å": "C1 0.00 0.00 1.29; C2 0.09 0.64 2.53; C3 -1.06 1.06 3.38; H4 -1.13 0.39 4.25; H5 -2.00 1.01 2.82; H6 -0.90 2.08 3.76; O7 1.27 0.76 3.16; H8 1.97 0.42 2.55; Ru(s) 1.43 -0.77 0.06; Ru(s) 0.00 1.67 0.05; Ru(s) -1.43 -0.77 0.08"}, "run_times": ["a search for a fragment's poses with the learned potential PET-MAD (72 atoms): 458 s on 16 vCPUs (AMD EPYC).", "relaxations with a learned potential, and not DFT (72 atoms): 36 s on one shared H100.", "rev-vdW-DF2 relaxation of a slab, 5 runs (64 to 72 atoms): 29 to 205 s each on 16 vCPUs (AMD EPYC).", "rev-vdW-DF2 single point on a slab, with a search for lower electronic states, 3 runs (64 to 72 atoms): 18 to 319 s each on 16 vCPUs (AMD EPYC).", "r²SCAN+rVV10 single point on a slab, with a search for lower electronic states, 2 runs (64 to 72 atoms): 115 to 200 s each on 16 vCPUs (AMD EPYC).", "optB88-vdW single point on a slab, with a search for lower electronic states, 2 runs (64 to 72 atoms): 35 to 79 s each on 16 vCPUs (AMD EPYC).", "RPBE single point on a slab, with a search for lower electronic states, 2 runs (64 to 72 atoms): 31 to 54 s each on 16 vCPUs (AMD EPYC).", "rev-vdW-DF2 force constants of an adsorbate by finite differences in the DFT code, 2 runs (72 atoms): 392 to 463 s each on 16 vCPUs (AMD EPYC)."]}